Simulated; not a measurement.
{"formula": "BaC8", "space_group": "Fddd", "property": "surface energy and work function", "of": {"face": "(0 0 1)", "terminations": ["half a plane of Ba, with 8 C at 2.59 Å beneath it as cut", "half a plane of Ba, with 8 C at 2.59 Å beneath it as cut"]}, "method": {"name": "r²SCAN on a slab", "program": "dft", "known_error": "In our r²SCAN tests, work functions were 0.2 eV too low on average and up to 0.7 (37 faces of 16 crystals), and five elements' mean surface energies within 21% of measurement; compounds' are untested."}, "notes": ["The surface stress is rough: in our test on one face of a metal, it went from 0.8 to 1.9 N/m with the mesh and the thickness.", "The cut leaves half of one plane on each side, and a face that ends in a whole plane can have very different values.", "The cut breaks 28.0 Ba–C (2.96 to 3.01 Å) bonds per nm², for the two new faces together.", "The slab's two sides end in the same planes, but their atoms may lie differently, so its energy and stress are their means, and any pair of numbers has one for each.", "The slab is bare and stoichiometric. A learned potential (PET-OMat) chose its cut and starting positions, from which r²SCAN relaxed it, with its middle held. A reconstruction may have been missed, and no other thickness was tried."], "values": {"mean_surface_energy_J_per_m2": 0.51, "work_function_eV": [2.35, 2.34], "mean_tensile_surface_stress_averaged_over_directions_N_per_m": 1.0, "outer_atoms_move_out_from_slab_middle_A": [{"Ba": -0.12}, {"Ba": -0.1}]}, "structure": {"origin_choice": 2, "cell": {"a": 4.969, "b": 8.61, "c": 20.711}, "sites": [["Ba", "8a", 0.125, 0.125, 0.125], ["C", "32h", 0.1247, 0.2918, 0], ["C", "32h", 0.1246, 0.2916, 0.7475]], "relaxed_in": "r²SCAN", "starting_structure": "a calculated one from the Open Quantum Materials Database", "slab": {"atoms": 36, "thickness_A": 10.4, "surface_cell": {"a": 4.97, "b": 8.61, "gamma": 90.0}}}, "ground_state": {"method": "r²SCAN", "program": "dft", "energy_above_hull_meV_per_atom": 0, "magnetic_order": "none"}, "notes_on_the_results": {"notes": ["Another cut of this face gives 0.37 J/m², as the mean of its two sides.", "Another cut of this face gives 0.52 J/m²."]}, "run_times": {"this_property": ["The learned potential PET-OMat, first guess at the structure, which DFT may not use (18 atoms): 8 s on 4 vCPUs (Intel Xeon).", "The learned potential PET-OMat, screening and relaxations of candidate slabs, 2 runs: 6.3 min (at most 200 atoms, 1 face) and 15 min (at most 112 atoms, 13 faces) on 16 vCPUs (AMD EPYC).", "r²SCAN relaxation in a fixed cell, 3 runs (cell with vacuum): from 29 s (18 atoms, 64 k-points, 5 steps) to 2.0 min (36 atoms, 40 k-points, 8 steps) on 16 vCPUs (Intel Xeon), summing to 3.4 min.", "r²SCAN single point, 6 runs: from 22 s (18 atoms, 121 k-points, cell with vacuum) to 2.3 min (36 atoms, 539 k-points) on 16 vCPUs, summing to 5.2 min.", "Together these used 7.9 vCPU-hours.", "These runs were for 3 cuts of its faces together."]}}